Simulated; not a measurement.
{"formula": "Fr6Co2O5", "space_group": "Cm", "property": "effective masses", "method": {"name": "r²SCAN+U+rVV10 without spin–orbit coupling or phonons, as the bare bands' conductivity masses, averaged over each edge's carriers at 300 K", "program": "The DFT code and BoltzTraP2 26.3.1"}, "notes": ["A carrier's mass is the harmonic mean over directions.", "The distance to the next band is the least at one k-point, among the states within 0.1 eV of the edge.", "Spin–orbit coupling on its heavy atoms can change the masses markedly.", "The moments are held in their order, which a real crystal may have lost at 300 K. Another order, even of nearly the same energy, can halve or double a heavy mass.", "Values are capped at 50 mₑ. A heavier mass is only rough, and the interpolation's noise can make it far too light.", "These masses can depend strongly on the U, and with the same U two codes differed by a quarter in one of our tests. Real carriers in such a crystal may hop as small polarons, which are left out.", "The remaining notes are on the crystal's structure and ground state.", "Nearly all the compounds of Fr from which the hull is built are copies of like elements' compounds, so a missing competing phase is likelier than usual.", "In our tests on oxides, the gap in r²SCAN with a U missed measured ones by 0.5 eV on average, and was about as often too wide as too narrow.", "r²SCAN+U+rVV10 can choose the wrong magnetic order, or give one to a crystal that really has none."], "caution": "Some of these results are doubtful; see the notes after them.", "values": {"electron_mass_mₑ": 0.34, "electron_masses_by_direction_mₑ": {"along b": 0.32, "at 2° from [101]": 0.34, "at 3° from [10−1]": 0.37}, "electron_density_of_states_mass_mₑ": 0.34, "effective_density_of_conduction_states_at_300_K_per_cm3": 4.9e+18, "distance_to_the_next_conduction_band_of_its_spin_eV": 0.82, "hole_mass_mₑ": "over 50", "hole_masses_by_direction_mₑ": {"at 5° from c": 40, "along b": "over 50", "at 5° from the normal to the bc plane": "over 50"}, "hole_density_of_states_mass_mₑ": 16, "effective_density_of_valence_states_at_300_K_per_cm3": 1.6e+21, "distance_to_the_next_valence_band_of_its_spin_eV": 0.0}, "structure": {"cell": {"a": 7.507, "b": 12.489, "c": 7.414, "beta": 96.58}, "sites": [["Fr", "2a", 0, 0, 0], ["Fr", "2a", 0.2885, 0, 0.5987], ["Fr", "4b", 0.1394, 0.2877, 0.8055], ["Fr", "4b", 0.1377, 0.2623, 0.3064], ["Co", "2a", 0.4397, 0, 0.1207], ["Co", "2a", 0.8337, 0, 0.5011], ["O", "2a", 0.6149, 0, 0.3343], ["O", "4b", 0.3503, 0.1292, 0.0343], ["O", "4b", 0.4303, 0.3703, 0.5759]], "relaxed_in": "r²SCAN+U+rVV10 (U = 2.3 eV on Co)", "starting_structure": "a guess, made by putting other elements into another crystal's structure, with its cell estimated from like compounds, by learned potentials and a fit to DFT's volumes"}, "ground_state": {"method": "r²SCAN+U+rVV10", "program": "dft", "energy_above_hull_meV_per_atom": 9, "magnetic_order": "antiferromagnetic"}, "notes_on_the_results": {"notes": ["Holes: 40.5 mₑ at 5° from c, 70 along b and 130 at 5° from the normal to the bc plane, with a harmonic mean of 64. Their density-of-states mass, with all bands and valleys, is 16.1 mₑ. At the edge's own wavevector, the next band of its spin lies 0.05 eV lower. Among the states within 0.1 eV of the edge, that vertical distance falls to zero.", "The magnetic cell is twice as large as the crystal's primitive cell. That folds the bands, so the next band can be the same one, brought from another wavevector."], "on_the_method": {"known_error": "We have no test on magnets or on bands as narrow as its holes', whose masses depend strongly on the functional and the U, and whose real carriers often hop as small polarons."}}, "run_times": {"this_property": ["r²SCAN+U+rVV10 single point with band energies, 6 runs (26 atoms, 64 k-points, spin-polarised): from 6.3 min (bands at 32 k-points) to 33 min (bands at 320 k-points) on 16 vCPUs (Intel Xeon), summing to 1.7 h.", "BoltzTraP2, band interpolation and Boltzmann transport (26 atoms, 10 bands, 272 irreducible k-points): 10 s on 4 vCPUs (AMD EPYC).", "Together these used 27 vCPU-hours."]}}